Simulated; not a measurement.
{"material": "amorphous Hf₀.₇Mg₀.₃O₁.₂₄N₀.₃₁ on SiGe", "family": "amorphous insulators on silicon, germanium and other cubic channels", "design": {"channel": "SiGe", "host": "Hf", "guest": "Mg", "share": 0.3, "nitrogen": 0.2}, "what": "one periodic stack of amorphous Hf₀.₇Mg₀.₃O₁.₂₄N₀.₃₁ and SiGe(001), with two interfaces", "formula": "Hf35Mg15Ge44N18O74Si44", "method": "A stack is periodic, with two abrupt interfaces on SiGe(001), and has no native oxide, interlayer, hydrogen or fixed charge. The insulator has just enough extra anions to take the electrons of the faces' cut bonds. The channel is an unstrained, ordered cell of eight atoms, and not a random alloy. The insulator was melted and quenched between the faces by the learned potential PET-MAD, with every mass set to 25 u, under restraints that keep the channel whole, its back bonds free of anions, the anions apart and the film unpolarised. Then r²SCAN relaxed it for up to about eight steps at one k-point, with the channel's inner planes held, and lined up the two sides by the potentials at their atoms. The insulator's edges are medians over 6 cells of the glass alone, which PET-MAD quenched and r²SCAN relaxed. They are from PBE0 with 1/ε∞ of exact exchange, in one snapshot of PET-MAD's zero-point and 300 K vibrations. The channel's edges are HSE06's at r²SCAN's lattice, with the valence edge raised as spin–orbit coupling raises r²SCAN's. The code is our DFT code, but for the channel's lattice and spin–orbit shift and the glass's ε∞, which are VASP's.", "check_against_measurements": {"summary": "This method failed its check, against internal photoemission from one group on 12 channels and photoemission from seven groups on silicon. Between channels, a change in the insulator's conduction edge over the channel's valence edge was 0.68 eV off (root mean square), where 0.5 was allowed and predicting no change gives 0.70. A change of insulator was 0.69 eV off for electrons, against 0.64, and 0.87 for holes, against 0.92. Without silica, both were about twice as far off as predicting no change. Against internal photoemission, the conduction edges of insulators other than silica lay 0.5 eV too low on silicon, on average, and 0.5 eV too high on germanium. Barriers for holes were 0.7 eV too high on average, and Al₂O₃'s and HfO₂'s on silicon 0.9 to 2.3 eV too high. Nine of the alloy channels weren't compared, SiGe among them. The channel's gap, which the barrier for electrons subtracts, is unchecked, as are the density, the permittivity and the bonds.", "properties": {}}, "caveats": ["The potential feels no long-range field, and it sets where the ions near the interface end up, and so the interface's dipole. Melting eight pairs again in r²SCAN moved their mean barriers by up to 0.7 eV, and the standard errors leave that out.", "A stack has a gap if r²SCAN gives it over 0.3 eV at its one k-point. The others are averaged in, and the mean is unsound if they are the majority.", "By our own rule, a cell is partly crystallised if its cations' strongest Bragg peak is over half a perfect crystal's. Glassy ones have 0.15 to 0.4 of it, and some lie between.", "The hybrid's gaps of these glasses can miss those of real films by about 2 eV either way. Silica's is 9.9 eV against a measured 8.9 (Afanas'ev and Stesmans, 2000)."], "this_stack": {"electron_barrier_ev": 1.972, "hole_barrier_ev": 1.918, "r2scan_gap_at_one_k_point_ev": 0.134}, "mean_of_all_stacks": {"electron_barrier_ev": 1.957, "hole_barrier_ev": 1.932, "percent_with_a_gap": 70.0}, "partly_crystallised": false, "strongest_bragg_peak_of_the_cations": 0.357, "mean_atom_of_the_channel_faces": {"bonds_to_insulator_anions": 1.875, "bonds_to_insulator_cations": 0.062, "bonds_along_the_face": 0.125, "share_with_under_four_bonds": 0.0}, "largest_force_left_ev_angstrom": 0.475, "quench_ps": 13.8, "structure_from_learned_potential": {"lattice_angstrom": [[11.106, 0.0, 0.0], [0.0, 11.106, 0.0], [0.0, 0.0, 30.64]], "sites_fractional": [["Si", 0.9852, 0.987, 0.4556], ["Ge", 0.2854, 0.27, 0.4545], ["Si", 0.9842, 0.4828, 0.4536], ["Ge", 0.2671, 0.7729, 0.4554], ["Si", 0.4966, 0.9605, 0.4586], ["Ge", 0.7694, 0.282, 0.4526], ["Si", 0.4865, 0.4766, 0.456], ["Ge", 0.7818, 0.7667, 0.4582], ["Si", 0.1239, 0.3704, 0.4107], ["Ge", 0.3922, 0.1135, 0.4127], ["Si", 0.1247, 0.8839, 0.4093], ["Ge", 0.3785, 0.6192, 0.4112], ["Si", 0.6204, 0.3802, 0.4071], ["Ge", 0.8774, 0.1252, 0.4102], ["Si", 0.6268, 0.8634, 0.41], ["Ge", 0.8837, 0.6243, 0.4085], ["Si", 0.0043, 0.2469, 0.364], ["Ge", 0.2514, 0.0061, 0.3641], ["Si", 0.0073, 0.7515, 0.3638], ["Ge", 0.2443, 0.5009, 0.3645], ["Si", 0.5049, 0.2459, 0.364], ["Ge", 0.7446, 0.0005, 0.3647], ["Si", 0.5027, 0.7438, 0.364], ["Ge", 0.7476, 0.5052, 0.3631], ["Si", 0.1223, 0.125, 0.3172], ["Ge", 0.3778, 0.375, 0.3172], ["Si", 0.1223, 0.625, 0.3172], ["Ge", 0.3778, 0.875, 0.3172], ["Si", 0.6223, 0.125, 0.3172], ["Ge", 0.8778, 0.375, 0.3172], ["Si", 0.6223, 0.625, 0.3172], ["Ge", 0.8778, 0.875, 0.3172], ["Si", 0.0027, 0.0, 0.2719], ["Ge", 0.2472, 0.25, 0.2719], ["Si", 0.0027, 0.5, 0.2719], ["Ge", 0.2472, 0.75, 0.2719], ["Si", 0.5027, 0.0, 0.2719], ["Ge", 0.7472, 0.25, 0.2719], ["Si", 0.5027, 0.5, 0.2719], ["Ge", 0.7472, 0.75, 0.2719], ["Si", 0.1223, 0.375, 0.2265], ["Ge", 0.3778, 0.125, 0.2265], ["Si", 0.1223, 0.875, 0.2265], ["Ge", 0.3778, 0.625, 0.2265], ["Si", 0.6223, 0.375, 0.2265], ["Ge", 0.8778, 0.125, 0.2265], ["Si", 0.6223, 0.875, 0.2265], ["Ge", 0.8778, 0.625, 0.2265], ["Si", 0.0027, 0.25, 0.1812], ["Ge", 0.2472, 0.0, 0.1812], ["Si", 0.0027, 0.75, 0.1812], ["Ge", 0.2472, 0.5, 0.1812], ["Si", 0.5027, 0.25, 0.1812], ["Ge", 0.7472, 0.0, 0.1812], ["Si", 0.5027, 0.75, 0.1812], ["Ge", 0.7472, 0.5, 0.1812], ["Si", 0.1223, 0.125, 0.1359], ["Ge", 0.3778, 0.375, 0.1359], ["Si", 0.1223, 0.625, 0.1359], ["Ge", 0.3778, 0.875, 0.1359], ["Si", 0.6223, 0.125, 0.1359], ["Ge", 0.8778, 0.375, 0.1359], ["Si", 0.6223, 0.625, 0.1359], ["Ge", 0.8778, 0.875, 0.1359], ["Si", 0.0029, 0.9977, 0.0921], ["Ge", 0.2519, 0.2492, 0.0909], ["Si", 1.0, 0.5004, 0.0907], ["Ge", 0.2534, 0.7487, 0.0908], ["Si", 0.5023, 0.9999, 0.0892], ["Ge", 0.7477, 0.252, 0.0896], ["Si", 0.5007, 0.4997, 0.0917], ["Ge", 0.7517, 0.7514, 0.09], ["Si", 0.1271, 0.3771, 0.0482], ["Ge", 0.3811, 0.129, 0.0436], ["Si", 0.1247, 0.8741, 0.0488], ["Ge", 0.3842, 0.6246, 0.0448], ["Si", 0.6197, 0.3816, 0.0456], ["Ge", 0.8852, 0.1247, 0.0472], ["Si", 0.6269, 0.8763, 0.0438], ["Ge", 0.8818, 0.6274, 0.0434], ["Si", 0.0238, 0.2368, 0.0048], ["Ge", 0.2276, 0.0185, 0.0015], ["Si", 0.032, 0.7366, 0.0013], ["Ge", 0.2346, 0.5169, 0.0005], ["Si", 0.5223, 0.2387, 0.999], ["Ge", 0.7422, 0.0233, 0.9986], ["Si", 0.5416, 0.717, 0.0031], ["Ge", 0.6987, 0.5534, 0.0057], ["O", 0.2141, 0.7558, 0.5101], ["Hf", 0.4057, 0.1058, 0.6083], ["Mg", 0.5922, 0.5301, 0.7261], ["Hf", 0.8183, 0.7038, 0.694], ["N", 0.857, 0.0793, 0.7777], ["O", 0.9676, 0.2849, 0.8911], ["O", 0.9341, 0.3224, 0.977], ["O", 0.5277, 0.7305, 0.7568], ["Hf", 0.6423, 0.4134, 0.8466], ["Hf", 0.3813, 0.3386, 0.5479], ["O", 0.723, 0.2439, 0.5059], ["O", 0.8833, 0.3885, 0.4742], ["N", 0.7315, 0.301, 0.8924], ["O", 0.2275, 0.7291, 0.6081], ["O", 0.7721, 0.7743, 0.9061], ["Hf", 0.3286, 0.5711, 0.6049], ["N", 0.1864, 0.4055, 0.7483], ["O", 0.6772, 0.8819, 0.5917], ["N", 0.2674, 0.4531, 0.9469], ["O", 0.1039, 0.2427, 0.6761], ["N", 0.8831, 0.05, 0.6573], ["O", 0.632, 0.1416, 0.9864], ["O", 0.3695, 0.9387, 0.5916], ["O", 0.1765, 0.6724, 0.7125], ["Mg", 0.8352, 0.2896, 0.5507], ["O", 0.4823, 0.1856, 0.5563], ["Hf", 0.3763, 0.3525, 0.9063], ["N", 0.2782, 0.6727, 0.7991], ["O", 0.5146, 0.7451, 0.9513], ["Hf", 0.3925, 0.8579, 0.9123], ["O", 0.9511, 0.3716, 0.7194], ["N", 0.2916, 0.7001, 0.8904], ["Hf", 0.8526, 0.2074, 0.8435], ["O", 0.2783, 0.0488, 0.6577], ["Mg", 0.6, 0.6547, 0.5344], ["O", 0.3127, 0.8724, 0.7249], ["Hf", 0.5348, 0.2222, 0.7019], ["N", 0.7179, 0.0741, 0.8525], ["O", 0.6566, 0.6125, 0.6693], ["O", 0.9636, 0.8349, 0.9734], ["O", 0.5263, 0.2551, 0.7669], ["O", 0.4727, 0.0524, 0.7146], ["O", 0.1574, 0.4283, 0.8675], ["O", 0.7083, 0.152, 0.7068], ["O", 0.2496, 0.2242, 0.5112], ["O", 0.7695, 0.0199, 0.9414], ["Hf", 0.6183, 0.1538, 0.9086], ["Mg", 0.039, 0.7256, 0.6245], ["O", 0.2182, 0.4909, 0.6518], ["O", 0.7445, 0.3146, 0.801], ["O", 0.8081, 0.8023, 0.8193], ["Hf", 0.8953, 0.6764, 0.8717], ["O", 0.492, 0.0232, 0.8065], ["O", 0.5198, 0.9881, 0.9031], ["O", 0.776, 0.1095, 0.5793], ["N", 0.5511, 0.7406, 0.8551], ["Hf", 0.938, 0.9421, 0.8154], ["Mg", 0.6579, 0.8968, 0.8709], ["Hf", 0.1063, 0.1627, 0.5444], ["O", 0.0461, 0.5565, 0.4929], ["O", 0.5011, 0.4875, 0.8861], ["O", 0.9585, 0.6068, 0.6754], ["N", 0.9996, 0.3173, 0.8039], ["Hf", 0.1837, 0.7946, 0.841], ["Mg", 0.0735, 0.4742, 0.5496], ["O", 0.7592, 0.5876, 0.7488], ["Mg", 0.8396, 0.6856, 0.5697], ["Hf", 0.6429, 0.1061, 0.7908], ["Hf", 0.1569, 0.5129, 0.8071], ["Hf", 0.0864, 0.2437, 0.747], ["Hf", 0.0765, 0.0677, 0.6594], ["O", 0.9022, 0.8744, 0.4723], ["O", 0.339, 0.4442, 0.8204], ["O", 0.0391, 0.0643, 0.4964], ["Hf", 0.0931, 0.5132, 0.7019], ["O", 0.2509, 0.475, 0.5594], ["O", 0.1079, 0.0593, 0.7274], ["N", 0.1362, 0.6417, 0.9803], ["N", 0.4672, 0.4405, 0.6001], ["O", 0.0094, 0.3062, 0.554], ["O", 0.9968, 0.849, 0.8733], ["Hf", 0.6346, 0.4627, 0.6254], ["O", 0.5547, 0.5452, 0.4934], ["O", 0.0717, 0.0587, 0.5938], ["O", 0.2931, 0.9397, 0.8604], ["N", 0.7631, 0.5547, 0.8482], ["O", 0.952, 0.8393, 0.5617], ["N", 0.4821, 0.2694, 0.9482], ["Hf", 0.8785, 0.4378, 0.7716], ["Hf", 0.5253, 0.8817, 0.719], ["Hf", 0.15, 0.5741, 0.914], ["O", 0.1182, 0.1365, 0.9841], ["O", 0.4636, 0.7023, 0.5759], ["O", 0.5604, 0.528, 0.801], ["Hf", 0.3458, 0.6796, 0.7357], ["O", 0.7539, 0.7148, 0.5115], ["O", 0.9047, 0.8365, 0.728], ["Mg", 0.6367, 0.117, 0.5351], ["O", 0.7174, 0.5183, 0.949], ["O", 0.0767, 0.6428, 0.8485], ["N", 0.9622, 0.5591, 0.9172], ["O", 0.0884, 0.8735, 0.7914], ["Hf", 0.8485, 0.9368, 0.5985], ["O", 0.8561, 0.7753, 0.6339], ["O", 0.4143, 0.5123, 0.7304], ["O", 0.1062, 0.8758, 0.6631], ["O", 0.3911, 0.8698, 0.4798], ["O", 0.361, 0.2687, 0.6996], ["O", 0.6777, 0.8489, 0.6832], ["O", 0.618, 0.382, 0.685], ["N", 0.4442, 0.7666, 0.6677], ["Mg", 0.3505, 0.8168, 0.5454], ["Mg", 0.8914, 0.901, 0.9242], ["Hf", 0.864, 0.4087, 0.9259], ["N", 0.2532, 0.1891, 0.7921], ["Hf", 0.3638, 0.1054, 0.8385], ["O", 0.0046, 0.0906, 0.8495], ["Hf", 0.8133, 0.9964, 0.7211], ["O", 0.7639, 0.3401, 0.6087], ["O", 0.4999, 0.2304, 0.8607], ["O", 0.2695, 0.2075, 0.8865], ["Hf", 0.1129, 0.2489, 0.8547], ["Mg", 0.099, 0.8455, 0.7278], ["O", 0.5783, 0.9991, 0.4981], ["N", 0.396, 0.3727, 0.4799], ["Mg", 0.0487, 0.7212, 0.5257], ["O", 0.01, 0.5609, 0.7689], ["Hf", 0.596, 0.7534, 0.6265], ["Hf", 0.2897, 0.8602, 0.6486], ["Mg", 0.2495, 0.3162, 0.6531], ["Hf", 0.3584, 0.3535, 0.764], ["Mg", 0.637, 0.6503, 0.911], ["Hf", 0.6679, 0.6839, 0.8051], ["O", 0.5666, 0.1502, 0.6378], ["O", 0.665, 0.9481, 0.7575], ["O", 0.2782, 0.2333, 0.5955], ["O", 0.2968, 0.9376, 0.958], ["Hf", 0.4168, 0.615, 0.8442], ["O", 0.999, 0.6115, 0.5763], ["Hf", 0.7509, 0.179, 0.6403], ["Mg", 0.2952, 0.0577, 0.7273], ["O", 0.6849, 0.6111, 0.589]]}, "structure_after_r2scan": {"lattice_angstrom": [[11.106, 0.0, 0.0], [0.0, 11.106, 0.0], [0.0, 0.0, 30.64]], "sites_fractional": [["Si", 0.983, 0.9942, 0.4556], ["Ge", 0.2841, 0.2808, 0.4552], ["Si", 0.9811, 0.4881, 0.4533], ["Ge", 0.2628, 0.7845, 0.455], ["Si", 0.4924, 0.9701, 0.4566], ["Ge", 0.7603, 0.2868, 0.4523], ["Si", 0.4846, 0.4822, 0.456], ["Ge", 0.7747, 0.7736, 0.4574], ["Si", 0.1228, 0.3754, 0.4102], ["Ge", 0.3861, 0.1217, 0.4119], ["Si", 0.1217, 0.8901, 0.4079], ["Ge", 0.3729, 0.6252, 0.4113], ["Si", 0.6158, 0.3832, 0.4054], ["Ge", 0.8723, 0.1303, 0.41], ["Si", 0.6229, 0.8689, 0.4084], ["Ge", 0.8795, 0.6297, 0.4078], ["Si", 0.0041, 0.2487, 0.3644], ["Ge", 0.2519, 0.0075, 0.3635], ["Si", 0.0069, 0.7533, 0.3638], ["Ge", 0.245, 0.5019, 0.3643], ["Si", 0.5034, 0.2469, 0.3635], ["Ge", 0.7453, 0.0013, 0.3643], ["Si", 0.5014, 0.7445, 0.364], ["Ge", 0.7479, 0.5054, 0.3628], ["Si", 0.1223, 0.125, 0.3172], ["Ge", 0.3778, 0.375, 0.3172], ["Si", 0.1223, 0.625, 0.3172], ["Ge", 0.3778, 0.875, 0.3172], ["Si", 0.6223, 0.125, 0.3172], ["Ge", 0.8778, 0.375, 0.3172], ["Si", 0.6223, 0.625, 0.3172], ["Ge", 0.8778, 0.875, 0.3172], ["Si", 0.0027, 0.0, 0.2719], ["Ge", 0.2472, 0.25, 0.2719], ["Si", 0.0027, 0.5, 0.2719], ["Ge", 0.2472, 0.75, 0.2719], ["Si", 0.5027, 0.0, 0.2719], ["Ge", 0.7472, 0.25, 0.2719], ["Si", 0.5027, 0.5, 0.2719], ["Ge", 0.7472, 0.75, 0.2719], ["Si", 0.1223, 0.375, 0.2265], ["Ge", 0.3778, 0.125, 0.2265], ["Si", 0.1223, 0.875, 0.2265], ["Ge", 0.3778, 0.625, 0.2265], ["Si", 0.6223, 0.375, 0.2265], ["Ge", 0.8778, 0.125, 0.2265], ["Si", 0.6223, 0.875, 0.2265], ["Ge", 0.8778, 0.625, 0.2265], ["Si", 0.0027, 0.25, 0.1812], ["Ge", 0.2472, 0.0, 0.1812], ["Si", 0.0027, 0.75, 0.1812], ["Ge", 0.2472, 0.5, 0.1812], ["Si", 0.5027, 0.25, 0.1812], ["Ge", 0.7472, 0.0, 0.1812], ["Si", 0.5027, 0.75, 0.1812], ["Ge", 0.7472, 0.5, 0.1812], ["Si", 0.1223, 0.125, 0.1359], ["Ge", 0.3778, 0.375, 0.1359], ["Si", 0.1223, 0.625, 0.1359], ["Ge", 0.3778, 0.875, 0.1359], ["Si", 0.6223, 0.125, 0.1359], ["Ge", 0.8778, 0.375, 0.1359], ["Si", 0.6223, 0.625, 0.1359], ["Ge", 0.8778, 0.875, 0.1359], ["Si", 0.0033, 0.9962, 0.0918], ["Ge", 0.2525, 0.2478, 0.0906], ["Si", 0.9988, 0.4993, 0.0902], ["Ge", 0.2528, 0.749, 0.0909], ["Si", 0.5014, 0.0003, 0.0885], ["Ge", 0.7465, 0.2514, 0.0888], ["Si", 0.5017, 0.4971, 0.0911], ["Ge", 0.752, 0.7498, 0.0896], ["Si", 0.1251, 0.3737, 0.0481], ["Ge", 0.3794, 0.1276, 0.0411], ["Si", 0.124, 0.8719, 0.0477], ["Ge", 0.3816, 0.6223, 0.0448], ["Si", 0.616, 0.3772, 0.0425], ["Ge", 0.8836, 0.1217, 0.0463], ["Si", 0.6254, 0.8743, 0.0429], ["Ge", 0.8801, 0.6253, 0.0417], ["Si", 0.0241, 0.2321, 0.0044], ["Ge", 0.2264, 0.0134, 0.9993], ["Si", 0.0308, 0.7352, 0.0004], ["Ge", 0.2302, 0.5142, 0.0013], ["Si", 0.5174, 0.2349, 0.9941], ["Ge", 0.7387, 0.0216, 0.9976], ["Si", 0.5374, 0.7154, 0.0032], ["Ge", 0.6952, 0.551, 0.004], ["O", 0.2005, 0.7725, 0.5078], ["Hf", 0.3949, 0.1116, 0.6159], ["Mg", 0.5776, 0.5351, 0.7243], ["Hf", 0.7958, 0.7175, 0.6936], ["N", 0.8883, 0.1034, 0.7716], ["O", 0.9606, 0.284, 0.8906], ["O", 0.9316, 0.3146, 0.9762], ["O", 0.5167, 0.7382, 0.7551], ["Hf", 0.6371, 0.415, 0.8458], ["Hf", 0.3661, 0.3455, 0.5516], ["O", 0.7106, 0.2551, 0.5052], ["O", 0.8768, 0.3931, 0.4691], ["N", 0.7228, 0.2958, 0.8898], ["O", 0.2131, 0.7419, 0.6017], ["O", 0.7653, 0.7676, 0.9049], ["Hf", 0.32, 0.5837, 0.6089], ["N", 0.1638, 0.4035, 0.7449], ["O", 0.6522, 0.8901, 0.5909], ["N", 0.2622, 0.4479, 0.9476], ["O", 0.0769, 0.2399, 0.6766], ["N", 0.8659, 0.0533, 0.6548], ["O", 0.6289, 0.1386, 0.9831], ["O", 0.3709, 0.943, 0.5965], ["O", 0.1616, 0.6807, 0.7119], ["Mg", 0.8258, 0.2905, 0.5509], ["O", 0.4583, 0.1856, 0.5586], ["Hf", 0.3597, 0.349, 0.9062], ["N", 0.2662, 0.6704, 0.797], ["O", 0.5046, 0.7419, 0.9516], ["Hf", 0.3891, 0.8506, 0.9093], ["O", 0.9256, 0.378, 0.7198], ["N", 0.2837, 0.6952, 0.8881], ["Hf", 0.8474, 0.2096, 0.8421], ["O", 0.25, 0.0518, 0.6553], ["Mg", 0.5838, 0.6661, 0.5333], ["O", 0.3123, 0.8808, 0.7218], ["Hf", 0.5274, 0.2313, 0.6975], ["N", 0.7231, 0.0653, 0.8481], ["O", 0.6415, 0.6196, 0.6677], ["O", 0.9662, 0.8281, 0.9691], ["O", 0.5043, 0.257, 0.7618], ["O", 0.4602, 0.0525, 0.6903], ["O", 0.16, 0.4238, 0.8684], ["O", 0.7023, 0.1702, 0.7041], ["O", 0.2385, 0.2325, 0.5087], ["O", 0.766, 0.0172, 0.9397], ["Hf", 0.6189, 0.1374, 0.9071], ["Mg", 0.0175, 0.7295, 0.6262], ["O", 0.1934, 0.4972, 0.6511], ["O", 0.7239, 0.306, 0.7998], ["O", 0.784, 0.8111, 0.8174], ["Hf", 0.8893, 0.668, 0.8711], ["O", 0.4557, 0.0214, 0.7848], ["O", 0.5249, 0.9728, 0.8997], ["O", 0.766, 0.1225, 0.577], ["N", 0.5402, 0.7325, 0.8548], ["Hf", 0.924, 0.9464, 0.8144], ["Mg", 0.6615, 0.8851, 0.8671], ["Hf", 0.1016, 0.1728, 0.546], ["O", 0.0388, 0.5612, 0.4931], ["O", 0.4837, 0.4706, 0.8814], ["O", 0.9389, 0.6204, 0.6759], ["N", 0.9893, 0.3306, 0.8057], ["Hf", 0.173, 0.7884, 0.8377], ["Mg", 0.0638, 0.4837, 0.5521], ["O", 0.7443, 0.5958, 0.7467], ["Mg", 0.8218, 0.6954, 0.5699], ["Hf", 0.6134, 0.1283, 0.7959], ["Hf", 0.1423, 0.5055, 0.8058], ["Hf", 0.0527, 0.2306, 0.7467], ["Hf", 0.0584, 0.0659, 0.6569], ["O", 0.8995, 0.8785, 0.468], ["O", 0.3234, 0.4408, 0.8141], ["O", 0.0368, 0.0715, 0.4957], ["Hf", 0.0722, 0.5222, 0.7026], ["O", 0.2403, 0.4835, 0.5612], ["O", 0.0925, 0.0492, 0.7236], ["N", 0.1324, 0.6365, 0.9795], ["N", 0.4564, 0.4494, 0.5988], ["O", 0.9996, 0.3135, 0.5521], ["O", 0.9819, 0.8461, 0.8698], ["Hf", 0.6248, 0.4728, 0.6238], ["O", 0.5649, 0.558, 0.4877], ["O", 0.0564, 0.0609, 0.5911], ["O", 0.2897, 0.9315, 0.8556], ["N", 0.764, 0.5491, 0.8409], ["O", 0.9271, 0.8495, 0.559], ["N", 0.4768, 0.255, 0.9418], ["Hf", 0.8639, 0.4478, 0.773], ["Hf", 0.5121, 0.9091, 0.7277], ["Hf", 0.1441, 0.5704, 0.914], ["O", 0.1173, 0.1332, 0.9819], ["O", 0.4464, 0.7054, 0.5722], ["O", 0.5502, 0.5257, 0.7989], ["Hf", 0.3358, 0.6838, 0.731], ["O", 0.7408, 0.7268, 0.51], ["O", 0.8824, 0.8508, 0.7273], ["Mg", 0.6167, 0.13, 0.5371], ["O", 0.7075, 0.5159, 0.946], ["O", 0.0681, 0.6374, 0.8485], ["N", 0.9533, 0.5512, 0.9158], ["O", 0.0724, 0.8716, 0.7904], ["Hf", 0.8233, 0.9445, 0.597], ["O", 0.8329, 0.7836, 0.6326], ["O", 0.3993, 0.5146, 0.7274], ["O", 0.0879, 0.8731, 0.6609], ["O", 0.3871, 0.8792, 0.4765], ["O", 0.3486, 0.2676, 0.692], ["O", 0.6433, 0.8517, 0.6847], ["O", 0.6035, 0.3918, 0.683], ["N", 0.4059, 0.7325, 0.6623], ["Mg", 0.3245, 0.819, 0.5518], ["Mg", 0.8859, 0.8958, 0.9225], ["Hf", 0.8566, 0.4002, 0.9266], ["N", 0.2299, 0.1833, 0.787], ["Hf", 0.3437, 0.0943, 0.8306], ["O", 0.9985, 0.091, 0.8489], ["Hf", 0.809, 0.021, 0.721], ["O", 0.7586, 0.3567, 0.6062], ["O", 0.5053, 0.1867, 0.8487], ["O", 0.2687, 0.2019, 0.8797], ["Hf", 0.1047, 0.2485, 0.8537], ["Mg", 0.0743, 0.8522, 0.7265], ["O", 0.5781, 0.019, 0.493], ["N", 0.3936, 0.3819, 0.4806], ["Mg", 0.0369, 0.7324, 0.5275], ["O", 0.9969, 0.5672, 0.7684], ["Hf", 0.5711, 0.7595, 0.6277], ["Hf", 0.2725, 0.8615, 0.6487], ["Mg", 0.2186, 0.3208, 0.6528], ["Hf", 0.3353, 0.3561, 0.7572], ["Mg", 0.627, 0.6556, 0.9129], ["Hf", 0.6561, 0.6817, 0.803], ["O", 0.5679, 0.1785, 0.6322], ["O", 0.6593, 0.983, 0.7574], ["O", 0.2567, 0.2364, 0.5951], ["O", 0.2932, 0.9364, 0.954], ["Hf", 0.4038, 0.6089, 0.8415], ["O", 0.982, 0.6218, 0.5756], ["Hf", 0.7467, 0.1962, 0.6388], ["Mg", 0.2793, 0.0655, 0.7227], ["O", 0.667, 0.6227, 0.5874]]}, "definitions": "The barrier for holes is the channel's valence edge less the insulator's, and that for electrons is the insulator's conduction edge less the channel's. By our own rule, the glass's valence edge passes over one filled level for every 20 anions, which in oxides usually puts it 0.2 to 0.7 eV under the highest, and with nitrogen can put it further. Its conduction edge passes over up to as many empty levels that are spread over fewer than ten atoms.", "run_times": ["r²SCAN and HSE06 on the channel's crystal in our DFT code (8 atoms): 40 s on 16 vCPUs (AMD EPYC).", "melt, quench and vibrations of the glass with PET-MAD, 6 runs (109 atoms): 2,647 to 2,708 s each on 4 vCPUs (AMD EPYC).", "r²SCAN relaxation of the glass in our DFT code, 6 runs (109 atoms): 307 to 962 s each on 16 vCPUs (AMD EPYC, Intel Xeon).", "levels of the glass in our DFT code, once with HSE06 and twice with dielectric-dependent PBE0, 6 runs (109 atoms): 606 to 1,648 s each on 16 vCPUs (AMD EPYC, Intel Xeon).", "melt and quench of the insulator on the channel with PET-MAD, 10 runs (230 atoms): 493 to 1,483 s each on 16 vCPUs (AMD EPYC, Intel Xeon).", "r²SCAN relaxation of the stack in our DFT code, 10 runs (230 atoms): 361 to 1,112 s each on 16 vCPUs (AMD EPYC, Intel Xeon)."]}